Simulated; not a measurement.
{"film": "densified amorphous SiO₂", "guest": "Bi", "method": "Plane-wave PAW DFT in our DFT code, at Γ, in fixed periodic cells with one added atom of the guest. Many starts were proposed by a learned potential, and r²SCAN found every structure here, with a cutoff of 330 eV, coarse grids and a held total spin. Energies are single points at those structures, with a free spin and the program's search for lower electronic states, in r²SCAN, r²SCAN+rVV10 and PBEsol at 570 eV, and in HSE06 and DD-PBE0 at 510 eV. (The cutoffs are smooth, and the program's warnings quote their upper ends, 10% higher.) Another method may prefer another site, spin or path than r²SCAN's. DD-PBE0 is PBE0 with 1/ε∞ of exact exchange, here 0.43. A full shell with a wide gap was tested for a magnetic state only in r²SCAN. There is no spin–orbit coupling, and no thermal or zero-point term. A cell's highest filled and lowest empty Kohn–Sham levels are given where they lie at the guest, shifted for its images, which can put them outside the gap.", "cells": "The film is modelled by 5 periodic cells, with no surface, which were chosen from 12 for a low energy and a wide gap. Each was built from chosen groups, with no dangling bond, by Wooten, Winer and Weaire's bond switching on our own rough springs, at a chosen 2.7 g/cm³, so its chemistry is assumed, and a deposited film has more defects. The learned potential PET-MAD-S 1.6 then relaxed each, with or without a brief anneal, and kept whichever of 40 or more local disturbances lowered it, and r²SCAN+rVV10 relaxed it to zero stress. This record uses 2 of them.", "check_against_measurements": "We found no measured energy of solution or charge level to check these against. Ten ions' bonds in silica, two silicate glasses and As₂Se₃ were a mean of 3.7% from those in X-ray absorption, and mostly too long, which missed our mark of 3%. The measured ions have compensating charges nearby, which these lack, and six are in a glass of another composition.", "known_errors": "Cells scatter by a median 0.14 eV, and in 10 trials another seed's first search moved the stablest energy by a mean of 0.15 eV (each about 6% of a typical one), and at worst by 0.65 eV. In cells four times as large, 9 energies at charge +1 moved by a mean of 0.02 eV (about 1%), 16 at +2 by 0.10 eV (2%), and 10 at higher charges by 0.25 eV (5%), and at worst by 0.53 eV. About a tenth of charged sites have a potential that is centred away from the guest, and can be further off. VASP's r²SCAN, at the same structures, differed from 21 energies of solution by a mean of 0.04 eV (1.5%). A search twice as hard found a site over 0.1 eV lower for 16 of 81 charges, and ended that much higher for 3. Real films have rarer and deeper sites, and other defects, than a few small cells do, and their density may differ.", "film_alone": {"atoms_in_a_cell": {"Si": 40, "O": 80}, "density_g_per_cm3": 2.57, "r²SCAN_permittivity_at_Γ_as_a_median_of_three_cells": {"static": 4.32, "optical": 2.33}, "gap_at_Γ_eV": {"r²SCAN": 6.37, "r²SCAN+rVV10": 6.26, "PBEsol": 5.62, "HSE06": 7.54, "DD-PBE0": 10.23}}, "definitions": "An energy of solution is that of moving one atom from its own crystal (rhombohedral Bi, relaxed in each semilocal method on a dense mesh), or from the vacuum, to the lowest site found in a cell. Any electrons go to or from the middle of that method's gap. A real contact sets another Fermi level, and each eV higher adds the charge × 1 eV, so a negative energy needn't mean that the metal dissolves. A charge is the whole cell's, and needn't be the guest's oxidation state. Its images are corrected by Kumagai and Oba's scheme. Charges from −1 to +3 were tried. A learned potential relaxed over 100 starts in a cell, in its voids and its bonds, and at each charge r²SCAN relaxed the lowest few and some others. The guest replaces no atom, so a slow reaction with the film could end lower. A charge has values only if r²SCAN leaves no loose electron, hole or spin in the film in at least half of the cells, though the film's own bonds may take up or give a pair of electrons. A level under 0 or over the gap lies in a band. Two of the film's atoms count as bonded up to 0.33 Å over their covalent radii's sum, unless both are Si, Ge, B or P and they share two or more N, O or C neighbours. A bond is listed as broken or made only if their distance also changes by over 0.5 Å, and a metal's contacts with metals, Si or Ge aren't listed.", "stablest_charge_at_mid-gap": {"r²SCAN": "+1", "r²SCAN+rVV10": "+1", "PBEsol": "+1", "HSE06": "+1", "DD-PBE0": "+1"}, "its_mean_energy_of_solution_eV": {"from_its_crystal": {"r²SCAN": 2.86, "r²SCAN+rVV10": 2.6, "PBEsol": 3.09}, "from_the_free_atom": {"r²SCAN": 0.58, "r²SCAN+rVV10": 0.05, "PBEsol": 0.19, "HSE06": 0.61, "DD-PBE0": 0.42}}, "references'_moments_μB": {"the_free_atom": 3.0}, "mean_charge_levels_over_the_valence_edge_eV": {"r²SCAN": {"+3/+2": 1.74, "+2/+1": 2.07, "+1/0": 3.47, "0/−1": 5.09}, "r²SCAN+rVV10": {"+3/+2": 1.72, "+2/+1": 2.05, "+1/0": 3.45, "0/−1": 5.08}, "PBEsol": {"+3/+2": 1.68, "+2/+1": 1.99, "+1/0": 3.12, "0/−1": 4.34}, "HSE06": {"+3/+2": 2.64, "+2/+1": 2.95, "+1/0": 4.34, "0/−1": 5.89}, "DD-PBE0": {"+3/+2": 4.16, "+2/+1": 4.42, "+1/0": 5.87, "0/−1": 7.63}}, "methods_agree_on": {"the_stablest_charge": true, "the_sign_from_its_crystal": true, "the_sign_from_the_free_atom": true}, "by_charge": {"−1": {"mean_from_its_crystal_eV": {"r²SCAN": 5.05, "r²SCAN+rVV10": 4.86, "PBEsol": 4.94}, "mean_from_the_free_atom_eV": {"r²SCAN": 2.77, "r²SCAN+rVV10": 2.31, "PBEsol": 2.04, "HSE06": 3.3, "DD-PBE0": 3.69}, "r²SCAN_lowest_sites": {"cell 1": {"from_its_crystal_eV": 5.2, "charge_correction_in_that_eV": 0.37, "film's_bonds_changed": "none", "neighbours_Å": "O 2.56, O 2.56, Si 2.61", "guest's_Bader_charge_e": 0.03, "cell's_moment_μB": 0, "highest_filled_level": {"over_the_film's_valence_edge_eV": 5.36, "share_on_the_guest": 0.62}, "lowest_empty_level": {"over_the_film's_valence_edge_eV": 6.99, "share_on_the_guest": 0.48}, "atoms_within_3.6_Å_of_the_guest_xyz": "O -0.26 1.00 2.34; O 0.13 -1.34 -2.18; Si 2.55 0.16 -0.52; O 2.88 0.08 1.22; O -1.72 2.52 0.85; O 2.20 0.23 -2.26; O -2.33 -1.86 -1.33; Si 1.00 -0.29 -3.13; Si -0.58 2.57 1.99; O -1.61 -2.87 0.98; O 1.36 -3.20 -0.16; Si -1.25 -2.12 -2.51; Si -2.82 -2.21 0.17"}, "cell 2": {"from_its_crystal_eV": 4.9, "charge_correction_in_that_eV": 0.37, "film's_bonds_changed": {"broken": {"Si–O": 1}}, "neighbours_Å": "O 2.18, Si 2.63, Si 2.89", "guest's_Bader_charge_e": 0.46, "cell's_moment_μB": 0, "highest_filled_level": {"over_the_film's_valence_edge_eV": 4.56, "share_on_the_guest": 0.49}, "atoms_within_3.6_Å_of_the_guest_xyz": "O 1.85 1.02 0.55; Si 0.60 -0.99 2.36; Si -1.38 2.34 0.99; O -0.33 2.97 -0.14; O -2.52 -1.75 -0.13; O -2.59 0.36 -1.81; O -0.98 1.76 2.52; Si 3.27 0.39 0.84; O -2.90 1.89 0.52; O -0.75 -1.43 3.16; O 1.75 -2.20 2.25"}}}, "0": {"mean_from_its_crystal_eV": {"r²SCAN": 3.14, "r²SCAN+rVV10": 2.91, "PBEsol": 3.4}, "mean_from_the_free_atom_eV": {"r²SCAN": 0.86, "r²SCAN+rVV10": 0.36, "PBEsol": 0.5, "HSE06": 1.18, "DD-PBE0": 1.18}, "r²SCAN_lowest_sites": {"cell 1": {"from_its_crystal_eV": 3.48, "film's_bonds_changed": "none", "neighbours_Å": "O 2.48, O 2.54, Si 2.68", "guest's_Bader_charge_e": 0.56, "cell's_moment_μB": 1.0, "guest's_Hirshfeld_moment_μB": 0.74, "highest_filled_level": {"over_the_film's_valence_edge_eV": 2.98, "share_on_the_guest": 0.65}, "lowest_empty_level": {"over_the_film's_valence_edge_eV": 4.63, "share_on_the_guest": 0.62}, "atoms_within_3.6_Å_of_the_guest_xyz": "O 0.09 -1.19 -2.18; O -0.28 1.06 2.29; Si 2.60 0.28 -0.59; O 2.82 0.11 1.15; O -1.63 2.52 0.70; O 2.12 0.43 -2.27; O -2.36 -1.74 -1.37; O -1.59 -2.70 0.92; O 1.37 -2.97 -0.15; Si 0.96 -0.15 -3.17; Si -0.58 2.64 1.93; Si -1.29 -2.01 -2.55; Si -2.86 -2.12 0.12"}, "cell 2": {"from_its_crystal_eV": 2.8, "film's_bonds_changed": "none", "neighbours_Å": "none (the nearest is O at 3.16)", "guest's_Bader_charge_e": 0.17, "cell's_moment_μB": 3.0, "guest's_Hirshfeld_moment_μB": 2.3, "highest_filled_level": {"over_the_film's_valence_edge_eV": 3.78, "share_on_the_guest": 0.69}, "lowest_empty_level": {"over_the_film's_valence_edge_eV": 5.6, "share_on_the_guest": 0.62}, "atoms_within_3.6_Å_of_the_guest_xyz": "O -0.01 -2.76 -1.55; O -1.35 2.36 1.67; O 0.62 -0.72 3.05; O -3.21 -0.20 -0.08; O 0.65 3.24 0.07; O -0.31 -0.69 -3.38; O 2.74 0.71 2.00"}}}, "+1": {"mean_from_its_crystal_eV": {"r²SCAN": 2.86, "r²SCAN+rVV10": 2.6, "PBEsol": 3.09}, "mean_from_the_free_atom_eV": {"r²SCAN": 0.58, "r²SCAN+rVV10": 0.05, "PBEsol": 0.19, "HSE06": 0.61, "DD-PBE0": 0.42}, "r²SCAN_lowest_sites": {"cell 1": {"from_its_crystal_eV": 3.14, "charge_correction_in_that_eV": 0.35, "film's_bonds_changed": "none", "neighbours_Å": "O 2.45, O 2.66", "guest's_Bader_charge_e": 0.86, "cell's_moment_μB": 2.0, "guest's_Hirshfeld_moment_μB": 1.47, "highest_filled_level": {"over_the_film's_valence_edge_eV": 2.14, "share_on_the_guest": 0.65}, "lowest_empty_level": {"over_the_film's_valence_edge_eV": 4.09, "share_on_the_guest": 0.64}, "atoms_within_3.6_Å_of_the_guest_xyz": "O -2.23 -0.72 0.73; O 1.82 1.28 -1.45; O 2.43 -1.66 -0.01; O 0.94 -1.95 2.12; O -1.73 -1.95 -1.59; O 1.60 2.50 0.78; Si -2.88 -1.28 -0.70; O -1.79 1.21 2.42; O -0.48 1.47 -2.95; Si 0.78 2.27 -2.31; Si 2.72 2.07 -0.30; O 0.14 3.25 -1.19; Si -2.99 0.36 1.78"}, "cell 2": {"from_its_crystal_eV": 2.58, "charge_correction_in_that_eV": 0.31, "film's_bonds_changed": {"broken": {"Si–O": 1}, "made": {"Si–O": 1}}, "neighbours_Å": "O 2.21", "guest's_Bader_charge_e": 0.81, "cell's_moment_μB": 2.0, "guest's_Hirshfeld_moment_μB": 1.53, "highest_filled_level": {"over_the_film's_valence_edge_eV": 2.47, "share_on_the_guest": 0.71}, "lowest_empty_level": {"over_the_film's_valence_edge_eV": 4.29, "share_on_the_guest": 0.64}, "atoms_within_3.6_Å_of_the_guest_xyz": "O -0.05 2.21 0.01; O -0.04 -2.85 -1.12; O -1.43 1.93 2.14; O -3.19 -0.78 0.15; Si -0.67 2.99 1.22; O -1.05 1.32 -2.86; O 2.76 1.96 0.51; O -0.24 -1.17 -3.22; O 1.60 1.52 -2.66; O 2.68 0.16 2.30; O 2.59 -0.91 -2.25; O 0.60 -1.28 3.30"}}}, "+2": {"mean_from_its_crystal_eV": {"r²SCAN": 3.98, "r²SCAN+rVV10": 3.67, "PBEsol": 3.9}, "mean_from_the_free_atom_eV": {"r²SCAN": 1.7, "r²SCAN+rVV10": 1.13, "PBEsol": 1.0, "HSE06": 1.43, "DD-PBE0": 1.11}, "r²SCAN_lowest_sites": {"cell 1": {"from_its_crystal_eV": 4.2, "charge_correction_in_that_eV": 1.48, "film's_bonds_changed": "none", "neighbours_Å": "O 2.39, O 2.41, O 2.47, O 2.61", "guest's_Bader_charge_e": 1.51, "cell's_moment_μB": 1.0, "guest's_Hirshfeld_moment_μB": 0.75, "highest_filled_level": {"over_the_film's_valence_edge_eV": 0.56, "share_on_the_guest": 0.65}, "lowest_empty_level": {"over_the_film's_valence_edge_eV": 2.3, "share_on_the_guest": 0.64}, "atoms_within_3.6_Å_of_the_guest_xyz": "O 0.52 -1.48 1.81; O 2.02 -1.31 -0.16; O -2.38 -0.35 0.55; O 1.49 1.53 -1.51; O -1.95 -1.62 -1.74; Si 1.81 -2.33 1.14; O 1.32 2.82 0.69; Si -3.10 -0.96 -0.84; O -2.00 1.50 2.27; Si 2.42 2.36 -0.39; O 1.49 -1.51 -2.73; Si 0.47 2.53 -2.40; O -0.78 1.71 -3.01; Si 2.71 -1.55 -1.68"}, "cell 2": {"from_its_crystal_eV": 3.76, "charge_correction_in_that_eV": 1.38, "film's_bonds_changed": {"broken": {"Si–O": 1}, "made": {"Si–O": 1}}, "neighbours_Å": "O 2.11, O 2.50", "guest's_Bader_charge_e": 1.49, "cell's_moment_μB": 1.0, "guest's_Hirshfeld_moment_μB": 0.72, "highest_filled_level": {"over_the_film's_valence_edge_eV": 0.88, "share_on_the_guest": 0.64}, "lowest_empty_level": {"over_the_film's_valence_edge_eV": 2.3, "share_on_the_guest": 0.63}, "atoms_within_3.6_Å_of_the_guest_xyz": "O -0.36 2.01 0.52; O 1.11 1.10 -1.96; O -0.55 -1.32 -2.55; O -1.43 1.13 -2.33; O 2.25 -1.17 -1.64; O -0.35 -3.06 -0.55; O 2.45 1.74 1.04; Si -0.12 1.99 -2.68; Si -0.98 2.75 1.79; Si -1.82 -0.34 -2.89; Si 2.32 0.14 -2.61; O -1.72 1.61 2.65"}}}, "+3": {"mean_from_its_crystal_eV": {"r²SCAN": 5.43, "r²SCAN+rVV10": 5.08, "PBEsol": 5.03}, "mean_from_the_free_atom_eV": {"r²SCAN": 3.15, "r²SCAN+rVV10": 2.54, "PBEsol": 2.13, "HSE06": 2.57, "DD-PBE0": 2.07}, "r²SCAN_lowest_sites": {"cell 1": {"from_its_crystal_eV": 5.22, "charge_correction_in_that_eV": 2.82, "film's_bonds_changed": {"broken": {"Si–O": 2}, "made": {"Si–O": 2}}, "neighbours_Å": "O 2.02, O 2.31, O 2.50, O 2.61, O 2.62", "guest's_Bader_charge_e": 2.08, "cell's_moment_μB": 0, "lowest_empty_level": {"over_the_film's_valence_edge_eV": 2.74, "share_on_the_guest": 0.5}, "atoms_within_3.6_Å_of_the_guest_xyz": "O -0.19 -1.82 0.85; O -1.14 -0.07 -2.01; O -2.11 0.66 1.16; O 1.72 1.34 1.42; O 2.59 -0.26 -0.26; O 1.19 -1.89 -1.62; O 0.97 1.45 -2.26; O -1.13 2.69 -0.04; Si 2.81 0.11 1.34; Si -1.79 2.29 1.39; Si -0.15 0.70 -3.16; O -0.56 2.21 2.45; O 2.33 -1.17 2.17; Si 2.75 -1.56 -1.25; Si -1.19 -2.69 1.77; Si -2.76 -0.58 -2.13"}, "cell 2": {"from_its_crystal_eV": 5.63, "charge_correction_in_that_eV": 3.12, "film's_bonds_changed": {"broken": {"Si–O": 2}, "made": {"Si–O": 2}}, "neighbours_Å": "O 2.10, O 2.39, O 2.47, O 2.53, O 2.53, O 2.57, O 2.72", "guest's_Bader_charge_e": 2.09, "cell's_moment_μB": 0, "lowest_empty_level": {"over_the_film's_valence_edge_eV": 2.13, "share_on_the_guest": 0.52}, "atoms_within_3.6_Å_of_the_guest_xyz": "O 1.48 -1.01 -1.10; O 0.52 -1.73 1.55; O 1.52 0.48 1.89; O -0.89 1.37 -1.93; O 1.59 1.47 -1.31; O -1.81 -0.98 -1.54; O -2.12 0.57 1.61; O -0.41 -2.89 -0.54; Si 2.52 0.09 -1.62; Si 1.70 -1.06 2.48; Si 0.50 2.14 -2.34; Si -2.01 0.34 -2.54; Si 0.07 -3.23 0.96; Si -1.33 -2.58 -1.85; O -1.58 3.00 0.75"}}}}, "doubts": ["Some of these results are doubtful; see the notes after them."], "notes_on_the_results": {"doubts": ["At charge 0, the cells' sites rank quite differently in PBEsol than in r²SCAN, so the mean there is probably too high, and its levels unsure."]}, "run_times": ["the guest's starting places, by geometry alone, 2 runs: 9 to 11 s each on 4 vCPUs (AMD EPYC 9755).", "relaxations with a learned potential, and not DFT, 20 runs (121 atoms): 3 to 16 s each on one shared H100.", "relaxations at each charge, in r²SCAN at the searches' cutoff, in our DFT code, 2 runs (121 atoms): 139 to 142 s each on one H100.", "single points in r²SCAN, then r²SCAN+rVV10, then PBEsol, with the search for lower states, in our DFT code, 12 runs (120 to 121 atoms): 51 to 682 s each on 8 vCPUs (AMD EPYC, AMD EPYC 9755).", "single points in HSE06, then DD-PBE0, with the search for lower states, in our DFT code, 2 runs (120 atoms): 13 to 21 s each on one H200.", "single points in HSE06, then DD-PBE0, with the search for lower states, in our DFT code, 10 runs (121 atoms): 15 to 54 s each on one H100.", "relaxations of the film with the guest taken out, in r²SCAN at the searches' cutoff, in our DFT code, 2 runs (120 atoms): 359 to 539 s each on 4 vCPUs (AMD EPYC 9755).", "single points in r²SCAN, with the search for lower states, in our DFT code, 2 runs (120 atoms): 46 to 67 s each on 8 vCPUs (AMD EPYC 9755).", "the free atom in r²SCAN, in our DFT code (1 atoms): 50 s on 8 vCPUs (AMD EPYC).", "the free atom in r²SCAN+rVV10, in our DFT code (1 atoms): 84 s on 8 vCPUs (AMD EPYC).", "the free atom in PBEsol, in our DFT code (1 atoms): 26 s on 8 vCPUs (AMD EPYC).", "the free atom in HSE06, in our DFT code (1 atoms): 40 s on 8 vCPUs (AMD EPYC).", "the free atom in DD-PBE0, in our DFT code (1 atoms): 44 s on 8 vCPUs (AMD EPYC 9755).", "the guest's own crystal, relaxed in r²SCAN, in our DFT code (2 atoms): 26 s on 8 vCPUs (AMD EPYC).", "the guest's own crystal, relaxed in r²SCAN+rVV10, in our DFT code (2 atoms): 35 s on 8 vCPUs (AMD EPYC).", "the guest's own crystal, relaxed in PBEsol, in our DFT code (2 atoms): 16 s on 8 vCPUs (AMD EPYC)."]}